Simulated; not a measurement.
{"material": "amorphous SiO₂/largely crystalline HfO₂ with an oxide layer of 50% Ca and 50% Sm", "family": "dipole layers between amorphous silica and largely crystalline hafnia", "design": {"dopant": "Sm", "codopant": "Ca", "share": 50}, "added_cations_1e14_per_cm2": {"Ca": 3.63, "Sm": 3.63}, "method": "Learned potentials made this structure. NEP89 quenched the two films, and PET-MAD relaxed them, and then, with every mass set to 25 u, melted the middle of the stack at 5000 K, held it at 3200 K for 4.5 ps, cooled it to 1400 K in 9 ps and then to 100 K, and relaxed it. r²SCAN in our DFT code at 500 eV (PAW, Γ point, dipole correction) then relaxed it for up to 12 steps, towards 0.12 eV/Å. Atoms tagged 0 stayed where the potentials put them, and those tagged 2 moved as one body. The undoped stacks' and crystalline oxides' values were calculated beforehand in our DFT code, with the same PAW files. A threshold shift is the vacuum step of a blank, which is the same stack with a layer of HfO₂, less this stack's. The learned potential is poor for open 4f shells, so it melted Y in place of Sm, and only the DFT relaxation tells the two apart. There Sm is trivalent, with its 4f electrons held in the core, so their levels are left out of the gap.", "check_against_measurements": "This method missed its check: for six elements, differences between mean shifts were 0.32 V off, where 0.25 was allowed and predicting no change gives 0.44. That supports a large change's direction, and not its size. The other quantities are unchecked. No measured shift was compared for Ca. No measured shift was compared for Sm.", "limits": "There is no silicon channel, gate metal or fixed charge, and the layer was put at the interface by hand. The potentials have no explicit long-range electrostatics. PET-MAD's energies favour large dipoles more than r²SCAN's do, so it probably exaggerates differences between layers. The slab's free faces can set its gap. The melt's height is fixed by an assumed volume for each oxide, which the added thickness mostly repeats.", "note": "This is one small glass. Its step scatters from glass to glass by 0.6 to 1.2 V, depending on the layer, so only the mean of many is a prediction. A state's shares are as our DFT code divides it among the atoms, and another division would give other shares.", "caution": "Some of these results are doubtful; see the notes after them.", "zero_of_the_shifts": "The blank only adds HfO₂ to HfO₂, which should shift nothing, yet its vacuum step lies 0.26 ± 0.05 V from that of the stack with no layer, for an unknown cause. So the zero of these shifts is unsure by about that much, and those from the blank were mostly more negative than the measured ones.", "threshold_shift_of_all_cells_V": {"mean": -0.645, "standard_error": 0.078, "cells": 128, "mean_from_the_stack_with_no_layer": -0.38}, "r2SCAN": {"vacuum_step_hafnia_less_silica_eV": -1.446, "slab_gap_eV": 4.049, "highest_filled_state_shares": {"Si": 0.0, "O": 0.93, "Hf": 0.05, "Sm": 0.01, "Ca": 0.01}, "lowest_empty_state_shares": {"Si": 0.0, "O": 0.4, "Hf": 0.6, "Sm": 0.0, "Ca": 0.0}, "threshold_shift_V": -0.034, "largest_force_left_eV_per_angstrom": 0.09, "dopants": {"Ca": {"effective_coordination_number": 4.69, "oxygen_bond_angstrom": 2.342, "share_of_its_oxygens_on_Si": 0.5, "share_of_its_oxygens_on_Hf": 0.61}, "Sm": {"effective_coordination_number": 5.05, "oxygen_bond_angstrom": 2.293, "share_of_its_oxygens_on_Si": 0.43, "share_of_its_oxygens_on_Hf": 0.67}}, "Si_O_Si_bridges": 42, "oxygens_on_one_Si": 12, "O_O_bonds": 0}, "structure_from_the_learned_potentials": {"cell_angstrom": [10.5, 10.5, 29.0], "elements": "Si O Si O O O O O O Si O O Si O O O Si O O O Si O O O Si O O O O O Si O Si Si Si Si Si Si O O O O O Si Si O O O Si O O Si O Si Si O O Si O Si O O O O Si O O O O O Si O O Hf O O O O O O O O Hf Hf O Hf O O Hf O O O O O O O O O Hf Hf Hf Hf Hf Hf Hf O Hf O O O O O Hf Hf Hf Hf O O O Hf O O O Hf O O O Hf O O O O O Hf Hf O O O O Hf O Hf O O Sm O Ca Sm O O Sm O Ca O O O Ca Ca O O O Sm", "tags": "001010011000010001111111000001010000111000110110110101100110010001101110211221221112112121212112221212111221111211212211222211222212122112121221111111111111111111", "positions_angstrom": [[4.132, 8.754, 5.893], [2.688, 8.373, 5.192], [10.122, 8.65, 12.451], [7.721, 10.191, 6.255], [8.63, 8.456, 11.847], [3.812, 10.216, 6.501], [1.936, 1.716, 6.012], [3.567, 3.324, 9.976], [3.744, 8.291, 12.519], [5.612, 3.394, 6.605], [0.353, 2.418, 8.102], [10.269, 0.332, 6.608], [8.254, 7.881, 8.429], [9.173, 2.795, 10.253], [8.756, 3.938, 7.864], [3.432, 5.638, 8.312], [9.342, 2.672, 8.695], [0.472, 2.288, 12.061], [4.696, 6.0, 11.519], [5.036, 1.491, 10.01], [4.434, 7.602, 11.259], [6.1, 3.92, 10.83], [8.562, 3.062, 12.809], [0.533, 7.328, 12.185], [0.407, 1.832, 6.563], [3.043, 1.366, 8.281], [9.001, 9.326, 8.412], [4.945, 4.82, 6.182], [0.233, 7.231, 5.513], [10.212, 4.81, 11.481], [9.237, 6.753, 5.952], [3.595, 7.772, 9.851], [8.638, 3.799, 6.237], [2.546, 6.866, 8.937], [3.883, 5.871, 6.757], [1.753, 7.31, 6.039], [0.982, 5.838, 11.554], [10.131, 4.097, 16.116], [2.348, 0.937, 10.788], [9.83, 2.774, 5.736], [2.514, 5.866, 5.861], [5.71, 3.415, 8.21], [8.671, 4.702, 15.769], [1.237, 0.824, 11.972], [7.04, 8.724, 6.035], [5.796, 4.503, 13.524], [0.293, 10.006, 11.808], [8.46, 1.379, 8.217], [5.213, 3.138, 9.74], [1.03, 4.964, 15.919], [4.424, 7.41, 6.781], [7.455, 7.483, 11.308], [5.634, 8.903, 5.231], [5.928, 5.038, 12.011], [9.668, 3.284, 11.703], [9.16, 6.843, 7.574], [8.917, 5.226, 5.524], [3.387, 1.686, 9.811], [7.91, 7.173, 9.799], [3.354, 1.25, 6.713], [6.888, 8.104, 7.557], [1.962, 5.213, 12.666], [7.098, 3.296, 5.94], [4.581, 2.198, 6.201], [8.854, 0.055, 7.367], [1.955, 0.783, 13.411], [8.779, 8.634, 16.395], [1.863, 7.658, 7.658], [7.256, 6.042, 12.044], [6.0, 8.25, 11.31], [8.463, 8.948, 14.827], [8.114, 7.74, 5.289], [9.189, 1.618, 23.754], [7.01, 1.602, 18.214], [8.096, 5.107, 20.173], [6.38, 1.615, 23.804], [9.19, 5.12, 23.752], [8.045, 8.65, 20.125], [1.45, 3.366, 21.993], [3.945, 8.616, 23.755], [10.404, 6.581, 17.861], [8.046, 3.398, 18.259], [4.123, 8.335, 16.549], [10.484, 10.364, 23.381], [6.692, 1.944, 16.284], [3.941, 3.533, 19.693], [3.94, 1.622, 23.75], [6.096, 8.84, 16.395], [7.817, 1.617, 22.281], [7.886, 10.405, 14.402], [3.981, 6.865, 21.795], [0.107, 5.078, 19.806], [9.196, 8.618, 23.755], [7.677, 6.818, 18.274], [2.801, 6.775, 17.894], [3.937, 5.12, 23.756], [6.379, 5.116, 23.806], [3.975, 3.373, 21.795], [6.768, 4.98, 18.457], [5.234, 6.866, 23.381], [7.08, 8.81, 18.029], [2.569, 5.118, 22.279], [9.484, 3.363, 19.664], [9.331, 6.852, 19.583], [3.849, 6.883, 19.637], [6.7, 3.367, 21.992], [10.487, 6.867, 23.377], [5.195, 5.289, 19.661], [8.331, 0.014, 18.079], [5.471, 2.903, 18.618], [8.06, 1.647, 20.169], [9.226, 3.365, 21.798], [1.393, 5.248, 18.141], [2.333, 0.119, 15.256], [7.817, 5.117, 22.281], [3.998, 10.232, 19.524], [9.229, 10.365, 21.797], [1.13, 5.117, 23.802], [2.679, 5.174, 20.112], [9.436, 10.392, 19.754], [1.13, 1.616, 23.808], [6.386, 8.618, 23.807], [6.703, 10.366, 21.989], [5.229, 3.367, 23.379], [5.868, 0.035, 18.894], [3.078, 10.249, 17.807], [6.705, 6.868, 21.994], [5.237, 10.365, 23.379], [1.453, 10.367, 21.993], [3.98, 10.363, 21.798], [0.744, 0.195, 16.544], [9.23, 6.868, 21.795], [5.848, 5.002, 16.736], [2.572, 8.618, 22.281], [2.566, 1.617, 22.282], [3.108, 1.594, 19.973], [10.455, 8.763, 19.235], [1.456, 6.868, 21.987], [2.818, 3.633, 18.039], [10.48, 3.365, 23.381], [2.142, 8.484, 15.651], [7.822, 8.617, 22.282], [1.136, 8.615, 23.804], [2.928, 8.621, 20.208], [0.403, 8.57, 17.016], [0.037, 3.576, 17.701], [1.647, 3.273, 14.06], [6.77, 5.864, 14.988], [2.737, 2.026, 15.788], [1.494, 6.224, 10.031], [8.236, 2.055, 14.685], [7.475, 7.795, 14.245], [5.612, 9.085, 13.85], [0.102, 1.569, 19.515], [4.612, 7.066, 15.125], [9.969, 8.81, 14.071], [4.694, 3.081, 16.357], [2.642, 6.962, 13.958], [10.254, 2.733, 15.216], [5.047, 8.138, 18.616], [4.178, 9.984, 15.26], [1.635, 1.691, 17.854]]}, "structure_after_r2SCAN": {"cell_angstrom": [10.5, 10.5, 29.0], "elements": "Si O Si O O O O O O Si O O Si O O O Si O O O Si O O O Si O O O O O Si O Si Si Si Si Si Si O O O O O Si Si O O O Si O O Si O Si Si O O Si O Si O O O O Si O O O O O Si O O Hf O O O O O O O O Hf Hf O Hf O O Hf O O O O O O O O O Hf Hf Hf Hf Hf Hf Hf O Hf O O O O O Hf Hf Hf Hf O O O Hf O O O Hf O O O Hf O O O O O Hf Hf O O O O Hf O Hf O O Sm O Ca Sm O O Sm O Ca O O O Ca Ca O O O Sm", "tags": "001010011000010001111111000001010000111000110110110101100110010001101110211221221112112121212112221212111221111211212211222211222212122112121221111111111111111111", "positions_angstrom": [[4.132, 8.754, 5.893], [2.688, 8.373, 5.192], [10.079, 8.912, 12.335], [7.721, 10.191, 6.255], [8.605, 8.683, 11.693], [3.812, 10.216, 6.501], [1.936, 1.716, 6.012], [3.532, 3.45, 9.891], [3.712, 8.572, 12.352], [5.612, 3.394, 6.605], [0.353, 2.418, 8.102], [10.269, 0.332, 6.608], [8.254, 7.881, 8.429], [9.158, 2.924, 10.242], [8.756, 3.938, 7.864], [3.432, 5.638, 8.312], [9.342, 2.672, 8.695], [0.417, 2.543, 12.039], [4.648, 6.199, 11.443], [4.984, 1.62, 10.092], [4.399, 7.793, 11.156], [6.021, 4.091, 10.842], [8.518, 3.422, 12.786], [0.488, 7.606, 12.041], [0.407, 1.832, 6.563], [3.043, 1.366, 8.281], [9.001, 9.326, 8.412], [4.945, 4.82, 6.182], [0.233, 7.231, 5.513], [10.188, 5.047, 11.466], [9.237, 6.753, 5.952], [3.574, 7.863, 9.748], [8.638, 3.799, 6.237], [2.546, 6.866, 8.937], [3.883, 5.871, 6.757], [1.753, 7.31, 6.039], [0.936, 6.099, 11.509], [10.424, 5.005, 15.858], [2.242, 1.139, 10.701], [9.83, 2.774, 5.736], [2.514, 5.866, 5.861], [5.71, 3.415, 8.21], [8.958, 5.53, 15.476], [1.185, 1.087, 11.919], [7.04, 8.724, 6.035], [5.632, 4.762, 13.528], [0.231, 10.292, 11.749], [8.46, 1.379, 8.217], [5.185, 3.252, 9.744], [1.241, 5.985, 15.759], [4.424, 7.41, 6.781], [7.424, 7.663, 11.256], [5.634, 8.903, 5.231], [5.826, 5.234, 12.003], [9.622, 3.534, 11.662], [9.16, 6.843, 7.574], [8.917, 5.226, 5.524], [3.355, 1.811, 9.776], [7.907, 7.17, 9.804], [3.354, 1.25, 6.713], [6.888, 8.104, 7.557], [1.992, 5.597, 12.597], [7.098, 3.296, 5.94], [4.581, 2.198, 6.201], [8.854, 0.055, 7.367], [2.024, 1.14, 13.28], [8.777, 9.292, 16.22], [1.863, 7.658, 7.658], [7.161, 6.273, 12.105], [5.978, 8.426, 11.152], [8.458, 9.448, 14.64], [8.114, 7.74, 5.289], [9.315, 2.478, 23.524], [7.108, 2.421, 18.058], [8.21, 5.922, 19.96], [6.506, 2.475, 23.574], [9.316, 5.98, 23.521], [8.152, 9.513, 19.9], [1.576, 4.226, 21.762], [4.072, 9.476, 23.525], [10.469, 7.356, 17.718], [8.184, 4.219, 18.024], [4.277, 8.917, 16.288], [10.61, 11.224, 23.15], [6.873, 2.684, 16.1], [4.039, 4.373, 19.431], [4.066, 2.482, 23.52], [6.219, 9.459, 16.151], [7.944, 2.477, 22.051], [8.057, 10.912, 14.13], [4.108, 7.726, 21.565], [0.23, 5.903, 19.667], [9.322, 9.478, 23.524], [7.745, 7.623, 18.127], [2.92, 7.63, 17.698], [4.064, 5.98, 23.525], [6.505, 5.976, 23.575], [4.101, 4.233, 21.565], [6.868, 5.772, 18.277], [5.36, 7.727, 23.15], [7.161, 9.599, 17.79], [2.695, 5.978, 22.049], [9.604, 4.219, 19.444], [9.412, 7.686, 19.39], [3.98, 7.738, 19.432], [6.826, 4.227, 21.761], [10.613, 7.727, 23.146], [5.286, 6.12, 19.452], [8.438, 0.835, 17.815], [5.602, 3.736, 18.426], [8.152, 2.476, 19.945], [9.352, 4.226, 21.567], [1.535, 6.106, 18.013], [2.587, 0.772, 15.149], [7.943, 5.977, 22.05], [4.044, 11.088, 19.237], [9.355, 11.225, 21.566], [1.257, 5.977, 23.572], [2.784, 6.031, 19.881], [9.53, 11.216, 19.513], [1.256, 2.476, 23.578], [6.513, 9.478, 23.576], [6.83, 11.226, 21.758], [5.356, 4.227, 23.148], [5.93, 0.851, 18.64], [3.145, 11.105, 17.501], [6.831, 7.728, 21.764], [5.363, 11.225, 23.149], [1.58, 11.227, 21.762], [4.106, 11.224, 21.567], [0.774, 0.99, 16.172], [9.356, 7.728, 21.564], [6.001, 5.732, 16.545], [2.699, 9.478, 22.05], [2.692, 2.477, 22.051], [3.204, 2.443, 19.718], [10.559, 9.596, 19.025], [1.582, 7.729, 21.756], [2.949, 4.512, 17.769], [10.606, 4.226, 23.151], [2.304, 9.172, 15.446], [7.948, 9.477, 22.052], [1.263, 9.475, 23.573], [3.04, 9.483, 19.97], [0.483, 9.304, 16.737], [0.184, 4.505, 17.48], [1.893, 3.637, 13.68], [6.98, 6.333, 14.695], [2.996, 2.727, 15.454], [1.446, 6.308, 9.979], [8.629, 2.449, 14.755], [7.429, 8.372, 14.014], [5.574, 9.567, 13.47], [0.168, 2.411, 19.256], [4.65, 7.62, 14.916], [9.96, 9.067, 13.955], [4.914, 3.842, 15.911], [2.559, 7.381, 13.975], [10.658, 3.596, 15.065], [5.172, 8.938, 18.397], [4.379, 10.562, 14.975], [1.672, 2.575, 17.508]]}, "notes_on_the_results": {"known_limit": "Where our DFT code holds a lanthanide's 4f shell in the core, it uses pslibrary's PAW files with an added f projector. That projector was set by agreement with VASP, so a repeat in VASP isn't wholly independent. "}, "run_times": ["melt and quench of 2 cells with the learned potential PET-MAD, 64 runs (162 atoms): 2,143 to 5,808 s each on 4 vCPUs (AMD EPYC, Intel Xeon).", "r²SCAN relaxation in our DFT code, 128 runs (162 atoms): 126 to 911 s each on 16 vCPUs (AMD EPYC, Intel Xeon).", "HSE06 single point in our DFT code, 4 runs (162 atoms): 661 to 1,191 s each on 16 vCPUs (AMD EPYC, Intel Xeon)."]}